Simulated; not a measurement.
{"material": "amorphous Si₁O₀.₄₄N₁.₀₄ on Ge", "family": "amorphous insulators on silicon, germanium and other cubic channels", "design": {"channel": "Ge", "host": "Si", "guest": "Si", "share": 0.4, "nitrogen": 0.7}, "what": "one periodic stack of amorphous Si₁O₀.₄₄N₁.₀₄ and Ge(001), with two interfaces", "formula": "Ge88N76O32Si65", "method": "A stack is periodic, with two abrupt interfaces on Ge(001), and has no native oxide, interlayer, hydrogen or fixed charge. The insulator has just enough extra anions to take the electrons of the faces' cut bonds. The insulator was melted and quenched between the faces by the learned potential PET-MAD, with every mass set to 25 u, under restraints that keep the channel whole, its back bonds free of anions, the anions apart and the film unpolarised. Then r²SCAN relaxed it for up to about eight steps at one k-point, with the channel's inner planes held, and lined up the two sides by the potentials at their atoms. The insulator's edges are medians over 5 cells of the glass alone, which PET-MAD quenched and r²SCAN relaxed. They are from PBE0 with 1/ε∞ of exact exchange, in one snapshot of PET-MAD's zero-point and 300 K vibrations. The channel's edges are HSE06's at r²SCAN's lattice, with the valence edge raised as spin–orbit coupling raises r²SCAN's. The code is our DFT code, but for the channel's lattice and spin–orbit shift and the glass's ε∞, which are VASP's.", "check_against_measurements": {"summary": "This method failed its check, against internal photoemission from one group on 12 channels and photoemission from seven groups on silicon. Between channels, a change in the insulator's conduction edge over the channel's valence edge was 0.68 eV off (root mean square), where 0.5 was allowed and predicting no change gives 0.70. A change of insulator was 0.69 eV off for electrons, against 0.64, and 0.87 for holes, against 0.92. Without silica, both were about twice as far off as predicting no change. Against internal photoemission, the conduction edges of insulators other than silica lay 0.5 eV too low on silicon, on average, and 0.5 eV too high on germanium. Barriers for holes were 0.7 eV too high on average, and Al₂O₃'s and HfO₂'s on silicon 0.9 to 2.3 eV too high. Nine of the alloy channels weren't compared, SiGe among them. The channel's gap, which the barrier for electrons subtracts, is unchecked, as are the density, the permittivity and the bonds.", "properties": {}}, "caveats": ["The potential feels no long-range field, and it sets where the ions near the interface end up, and so the interface's dipole. Melting eight pairs again in r²SCAN moved their mean barriers by up to 0.7 eV, and the standard errors leave that out.", "A stack has a gap if r²SCAN gives it over 0.3 eV at its one k-point. The others are averaged in, and the mean is unsound if they are the majority.", "By our own rule, a cell is partly crystallised if its cations' strongest Bragg peak is over half a perfect crystal's. Glassy ones have 0.15 to 0.4 of it, and some lie between.", "The hybrid's gaps of these glasses can miss those of real films by about 2 eV either way. Silica's is 9.9 eV against a measured 8.9 (Afanas'ev and Stesmans, 2000)."], "this_stack": {"electron_barrier_ev": null, "hole_barrier_ev": null, "r2scan_gap_at_one_k_point_ev": 0.032}, "mean_of_all_stacks": {"electron_barrier_ev": null, "hole_barrier_ev": null, "percent_with_a_gap": 10.0}, "partly_crystallised": false, "strongest_bragg_peak_of_the_cations": 0.176, "mean_atom_of_the_channel_faces": {"bonds_to_insulator_anions": 1.75, "bonds_to_insulator_cations": 0.312, "bonds_along_the_face": 0.125, "share_with_under_four_bonds": 0.125}, "largest_force_left_ev_angstrom": 0.077, "quench_ps": 13.8, "structure_from_learned_potential": {"lattice_angstrom": [[11.361, 0.0, 0.0], [0.0, 11.361, 0.0], [0.0, 0.0, 32.742]], "sites_fractional": [["Ge", 0.9999, 0.9715, 0.442], ["Ge", 0.329, 0.2667, 0.4452], ["Ge", 0.0524, 0.5237, 0.4224], ["Ge", 0.1976, 0.6888, 0.4327], ["Ge", 0.5467, 0.0444, 0.4314], ["Ge", 0.7957, 0.2534, 0.4311], ["Ge", 0.5148, 0.4886, 0.4398], ["Ge", 0.7717, 0.7702, 0.4341], ["Ge", 0.1664, 0.3671, 0.3921], ["Ge", 0.3885, 0.1282, 0.3892], ["Ge", 0.1301, 0.8649, 0.3934], ["Ge", 0.378, 0.6119, 0.3958], ["Ge", 0.6539, 0.3892, 0.3915], ["Ge", 0.9094, 0.1182, 0.3911], ["Ge", 0.6324, 0.8773, 0.3913], ["Ge", 0.884, 0.6268, 0.3911], ["Ge", 0.0188, 0.2562, 0.3488], ["Ge", 0.2519, 0.9997, 0.3496], ["Ge", 0.0023, 0.7547, 0.3468], ["Ge", 0.2604, 0.5039, 0.3455], ["Ge", 0.5122, 0.2618, 0.348], ["Ge", 0.7594, 0.006, 0.3485], ["Ge", 0.497, 0.7497, 0.351], ["Ge", 0.7607, 0.5109, 0.3455], ["Ge", 0.125, 0.125, 0.3036], ["Ge", 0.375, 0.375, 0.3036], ["Ge", 0.125, 0.625, 0.3036], ["Ge", 0.375, 0.875, 0.3036], ["Ge", 0.625, 0.125, 0.3036], ["Ge", 0.875, 0.375, 0.3036], ["Ge", 0.625, 0.625, 0.3036], ["Ge", 0.875, 0.875, 0.3036], ["Ge", 0.0, 0.0, 0.2602], ["Ge", 0.25, 0.25, 0.2602], ["Ge", 0.0, 0.5, 0.2602], ["Ge", 0.25, 0.75, 0.2602], ["Ge", 0.5, 0.0, 0.2602], ["Ge", 0.75, 0.25, 0.2602], ["Ge", 0.5, 0.5, 0.2602], ["Ge", 0.75, 0.75, 0.2602], ["Ge", 0.125, 0.375, 0.2169], ["Ge", 0.375, 0.125, 0.2169], ["Ge", 0.125, 0.875, 0.2169], ["Ge", 0.375, 0.625, 0.2169], ["Ge", 0.625, 0.375, 0.2169], ["Ge", 0.875, 0.125, 0.2169], ["Ge", 0.625, 0.875, 0.2169], ["Ge", 0.875, 0.625, 0.2169], ["Ge", 0.0, 0.25, 0.1735], ["Ge", 0.25, 0.0, 0.1735], ["Ge", 0.0, 0.75, 0.1735], ["Ge", 0.25, 0.5, 0.1735], ["Ge", 0.5, 0.25, 0.1735], ["Ge", 0.75, 0.0, 0.1735], ["Ge", 0.5, 0.75, 0.1735], ["Ge", 0.75, 0.5, 0.1735], ["Ge", 0.125, 0.125, 0.1301], ["Ge", 0.375, 0.375, 0.1301], ["Ge", 0.125, 0.625, 0.1301], ["Ge", 0.375, 0.875, 0.1301], ["Ge", 0.625, 0.125, 0.1301], ["Ge", 0.875, 0.375, 0.1301], ["Ge", 0.625, 0.625, 0.1301], ["Ge", 0.875, 0.875, 0.1301], ["Ge", 0.9919, 0.0052, 0.0856], ["Ge", 0.2461, 0.2546, 0.0881], ["Ge", 0.9849, 0.5152, 0.0855], ["Ge", 0.2447, 0.7586, 0.0902], ["Ge", 0.4928, 0.0061, 0.0862], ["Ge", 0.7481, 0.2556, 0.0876], ["Ge", 0.4963, 0.5048, 0.0891], ["Ge", 0.7393, 0.7663, 0.0823], ["Ge", 0.1089, 0.3757, 0.049], ["Ge", 0.3713, 0.137, 0.0436], ["Ge", 0.1263, 0.8805, 0.0454], ["Ge", 0.3703, 0.6359, 0.0507], ["Ge", 0.631, 0.394, 0.0469], ["Ge", 0.8422, 0.1127, 0.0417], ["Ge", 0.6066, 0.8982, 0.0356], ["Ge", 0.875, 0.6531, 0.0363], ["Ge", 0.9962, 0.2319, 0.0116], ["Ge", 0.2238, 0.0299, 0.0029], ["Ge", 0.051, 0.7447, 0.9936], ["Ge", 0.2332, 0.512, 0.0137], ["Ge", 0.5223, 0.2506, 0.0065], ["Ge", 0.7174, 0.0227, 0.981], ["Ge", 0.4628, 0.7611, 0.9971], ["Ge", 0.7028, 0.5623, 0.0011], ["O", 0.4329, 0.8253, 0.797], ["N", 0.6561, 0.1683, 0.439], ["Si", 0.4083, 0.9402, 0.6341], ["N", 0.8977, 0.0249, 0.7177], ["Si", 0.9704, 0.7064, 0.6369], ["O", 0.0032, 0.6666, 0.8854], ["N", 0.3658, 0.4062, 0.8897], ["Si", 0.6364, 0.283, 0.8075], ["Si", 0.9565, 0.3904, 0.5059], ["Si", 0.3333, 0.5751, 0.663], ["N", 0.1068, 0.0753, 0.5787], ["N", 0.0769, 0.7983, 0.8037], ["N", 0.0809, 0.9605, 0.4926], ["Si", 0.0585, 0.0138, 0.7143], ["O", 0.5057, 0.8293, 0.5175], ["N", 0.3149, 0.9886, 0.5314], ["Si", 0.815, 0.1682, 0.5165], ["Si", 0.3706, 0.8394, 0.5469], ["N", 0.7311, 0.5289, 0.9474], ["Si", 0.4524, 0.9607, 0.7863], ["N", 0.5078, 0.3387, 0.9597], ["Si", 0.0471, 0.3184, 0.9075], ["O", 0.5548, 0.2103, 0.7771], ["N", 0.6492, 0.0858, 0.6777], ["N", 0.0156, 0.5542, 0.6535], ["N", 0.0416, 0.6294, 0.7391], ["Si", 0.0294, 0.0727, 0.8577], ["Si", 0.6219, 0.6274, 0.9291], ["O", 0.3929, 0.398, 0.7738], ["Si", 0.8051, 0.1872, 0.6061], ["Si", 0.9519, 0.5412, 0.8615], ["O", 0.4121, 0.242, 0.717], ["N", 0.3912, 0.5904, 0.8298], ["Si", 0.5725, 0.2284, 0.4778], ["Si", 0.8156, 0.933, 0.7488], ["Si", 0.3905, 0.6903, 0.7873], ["N", 0.6718, 0.2279, 0.5189], ["Si", 0.208, 0.1136, 0.7909], ["N", 0.4167, 0.4932, 0.6984], ["N", 0.4744, 0.3416, 0.4624], ["Si", 0.5817, 0.8952, 0.5587], ["O", 0.6538, 0.7323, 0.8965], ["N", 0.122, 0.1209, 0.746], ["N", 0.8661, 0.4971, 0.7314], ["Si", 0.5858, 0.9579, 0.6991], ["O", 0.4456, 0.4611, 0.5721], ["N", 0.0492, 0.4045, 0.8638], ["N", 0.5237, 0.2027, 0.8896], ["Si", 0.2646, 0.6395, 0.9495], ["N", 0.4597, 0.8679, 0.5885], ["N", 0.5089, 0.6028, 0.7689], ["N", 0.877, 0.2678, 0.4824], ["N", 0.086, 0.0702, 0.6646], ["Si", 0.0603, 0.3125, 0.8209], ["N", 0.4543, 0.2134, 0.5534], ["N", 0.0091, 0.9219, 0.8716], ["O", 0.0327, 0.446, 0.4684], ["Si", 0.9308, 0.7461, 0.8072], ["Si", 0.2293, 0.874, 0.9295], ["O", 0.7179, 0.9525, 0.8714], ["Si", 0.0385, 0.2223, 0.5741], ["N", 0.0247, 0.3788, 0.7759], ["Si", 0.7327, 0.7485, 0.6863], ["Si", 0.2161, 0.6165, 0.528], ["N", 0.1529, 0.03, 0.8295], ["N", 0.4959, 0.5636, 0.9123], ["N", 0.7066, 0.8739, 0.7159], ["O", 0.7259, 0.3004, 0.9221], ["Si", 0.1337, 0.749, 0.7544], ["O", 0.592, 0.0293, 0.5483], ["N", 0.8776, 0.1586, 0.6476], ["N", 0.9399, 0.7656, 0.5203], ["N", 0.8743, 0.7067, 0.6792], ["N", 0.7781, 0.0301, 0.7897], ["Si", 0.8291, 0.1766, 0.8026], ["O", 0.6348, 0.4407, 0.7337], ["Si", 0.3771, 0.1253, 0.518], ["Si", 0.4285, 0.4449, 0.9384], ["Si", 0.1476, 0.1453, 0.939], ["N", 0.061, 0.8269, 0.6364], ["N", 0.7132, 0.7636, 0.487], ["Si", 0.47, 0.3208, 0.8691], ["Si", 0.1161, 0.2819, 0.7457], ["N", 0.0702, 0.3135, 0.5344], ["O", 0.5474, 0.9948, 0.8219], ["Si", 0.8052, 0.421, 0.9195], ["O", 0.5795, 0.6487, 0.5549], ["Si", 0.453, 0.1456, 0.7505], ["N", 0.3389, 0.6838, 0.5501], ["Si", 0.598, 0.2406, 0.9315], ["Si", 0.7947, 0.1315, 0.6922], ["N", 0.4455, 0.6323, 0.6285], ["N", 0.3291, 0.7796, 0.9569], ["N", 0.5923, 0.6734, 0.9792], ["Si", 0.1861, 0.8131, 0.6705], ["Si", 0.0778, 0.814, 0.5103], ["Si", 0.124, 0.9776, 0.6248], ["N", 0.8858, 0.199, 0.5641], ["Si", 0.9454, 0.5898, 0.7009], ["Si", 0.2172, 0.3414, 0.5292], ["N", 0.353, 0.0778, 0.784], ["O", 0.1526, 0.855, 0.5526], ["N", 0.0476, 0.1603, 0.8999], ["N", 0.4434, 0.0787, 0.6332], ["Si", 0.5944, 0.1678, 0.5576], ["N", 0.9449, 0.5935, 0.8119], ["O", 0.4817, 0.3, 0.6299], ["N", 0.53, 0.6026, 0.4745], ["Si", 0.1324, 0.8862, 0.8421], ["Si", 0.5471, 0.5504, 0.7219], ["O", 0.9383, 0.3664, 0.9373], ["Si", 0.9877, 0.8025, 0.9045], ["N", 0.2529, 0.6872, 0.6773], ["N", 0.8241, 0.4892, 0.8761], ["N", 0.6116, 0.1478, 0.9743], ["Si", 0.5879, 0.6966, 0.5053], ["N", 0.0988, 0.1296, 0.9888], ["Si", 0.7588, 0.7529, 0.5936], ["Si", 0.768, 0.3801, 0.7368], ["Si", 0.1626, 0.9947, 0.537], ["Si", 0.9482, 0.627, 0.5469], ["Si", 0.7595, 0.8179, 0.882], ["Si", 0.6805, 0.025, 0.8307], ["N", 0.2655, 0.6971, 0.7639], ["O", 0.2447, 0.4787, 0.515], ["O", 0.8202, 0.0225, 0.5132], ["N", 0.1241, 0.8702, 0.718], ["N", 0.7704, 0.3123, 0.7864], ["N", 0.8867, 0.6814, 0.5937], ["Si", 0.0196, 0.2056, 0.6603], ["Si", 0.3602, 0.3767, 0.7263], ["O", 0.8286, 0.775, 0.8414], ["O", 0.8724, 0.8113, 0.767], ["N", 0.1457, 0.6188, 0.9826], ["N", 0.2426, 0.0213, 0.9445], ["Si", 0.5517, 0.1663, 0.6424], ["N", 0.086, 0.8204, 0.9438], ["N", 0.8706, 0.8841, 0.4545], ["N", 0.1757, 0.7128, 0.4887], ["N", 0.7821, 0.2661, 0.7077], ["N", 0.0595, 0.3018, 0.6209], ["O", 0.2407, 0.471, 0.641], ["N", 0.5076, 0.0073, 0.7397], ["N", 0.6799, 0.7695, 0.6351], ["N", 0.4783, 0.1073, 0.4799], ["O", 0.0357, 0.2907, 0.6993], ["Si", 0.3756, 0.5591, 0.8785], ["N", 0.548, 0.3862, 0.8306], ["Si", 0.8183, 0.8652, 0.5079], ["N", 0.7267, 0.8493, 0.5575], ["N", 0.6119, 0.6549, 0.6928], ["O", 0.2715, 0.3224, 0.5754], ["Si", 0.4527, 0.6037, 0.5768], ["O", 0.1664, 0.2938, 0.9367], ["N", 0.4922, 0.8643, 0.6704], ["Si", 0.4137, 0.3256, 0.5867], ["N", 0.6611, 0.1898, 0.6035], ["O", 0.2604, 0.6194, 0.9003], ["N", 0.1865, 0.2579, 0.801], ["Si", 0.4685, 0.4901, 0.8009], ["O", 0.2309, 0.8535, 0.8792], ["N", 0.8938, 0.5002, 0.5316], ["N", 0.9587, 0.1815, 0.8271], ["O", 0.0957, 0.6162, 0.5566], ["Si", 0.5393, 0.7282, 0.6532], ["Si", 0.9764, 0.5184, 0.7686], ["O", 0.7052, 0.1734, 0.8374], ["N", 0.2586, 0.9166, 0.6388], ["O", 0.8521, 0.816, 0.9202], ["N", 0.2731, 0.2276, 0.4983], ["N", 0.3334, 0.5148, 0.9693], ["Si", 0.1027, 0.4387, 0.6407], ["O", 0.2202, 0.362, 0.7227]]}, "structure_after_r2scan": {"lattice_angstrom": [[11.361, 0.0, 0.0], [0.0, 11.361, 0.0], [0.0, 0.0, 32.742]], "sites_fractional": [["Ge", 0.991, 0.9548, 0.4419], ["Ge", 0.3188, 0.2588, 0.4436], ["Ge", 0.0441, 0.5103, 0.4217], ["Ge", 0.1906, 0.6742, 0.4317], ["Ge", 0.5377, 0.0359, 0.4292], ["Ge", 0.786, 0.2414, 0.4306], ["Ge", 0.5064, 0.4774, 0.4387], ["Ge", 0.7619, 0.7579, 0.4339], ["Ge", 0.1605, 0.3607, 0.3899], ["Ge", 0.3819, 0.1244, 0.3872], ["Ge", 0.128, 0.8561, 0.3934], ["Ge", 0.3744, 0.6045, 0.3953], ["Ge", 0.6482, 0.382, 0.391], ["Ge", 0.9048, 0.1099, 0.391], ["Ge", 0.6281, 0.8689, 0.3901], ["Ge", 0.8783, 0.6183, 0.391], ["Ge", 0.0132, 0.2496, 0.3486], ["Ge", 0.2468, 0.9951, 0.3488], ["Ge", 0.9974, 0.7495, 0.3473], ["Ge", 0.2563, 0.5002, 0.345], ["Ge", 0.5088, 0.2583, 0.3479], ["Ge", 0.755, 0.0012, 0.3488], ["Ge", 0.4927, 0.7443, 0.3501], ["Ge", 0.7556, 0.505, 0.3452], ["Ge", 0.125, 0.125, 0.3036], ["Ge", 0.375, 0.375, 0.3036], ["Ge", 0.125, 0.625, 0.3036], ["Ge", 0.375, 0.875, 0.3036], ["Ge", 0.625, 0.125, 0.3036], ["Ge", 0.875, 0.375, 0.3036], ["Ge", 0.625, 0.625, 0.3036], ["Ge", 0.875, 0.875, 0.3036], ["Ge", 0.0, 0.0, 0.2602], ["Ge", 0.25, 0.25, 0.2602], ["Ge", 0.0, 0.5, 0.2602], ["Ge", 0.25, 0.75, 0.2602], ["Ge", 0.5, 0.0, 0.2602], ["Ge", 0.75, 0.25, 0.2602], ["Ge", 0.5, 0.5, 0.2602], ["Ge", 0.75, 0.75, 0.2602], ["Ge", 0.125, 0.375, 0.2169], ["Ge", 0.375, 0.125, 0.2169], ["Ge", 0.125, 0.875, 0.2169], ["Ge", 0.375, 0.625, 0.2169], ["Ge", 0.625, 0.375, 0.2169], ["Ge", 0.875, 0.125, 0.2169], ["Ge", 0.625, 0.875, 0.2169], ["Ge", 0.875, 0.625, 0.2169], ["Ge", 0.0, 0.25, 0.1735], ["Ge", 0.25, 0.0, 0.1735], ["Ge", 0.0, 0.75, 0.1735], ["Ge", 0.25, 0.5, 0.1735], ["Ge", 0.5, 0.25, 0.1735], ["Ge", 0.75, 0.0, 0.1735], ["Ge", 0.5, 0.75, 0.1735], ["Ge", 0.75, 0.5, 0.1735], ["Ge", 0.125, 0.125, 0.1301], ["Ge", 0.375, 0.375, 0.1301], ["Ge", 0.125, 0.625, 0.1301], ["Ge", 0.375, 0.875, 0.1301], ["Ge", 0.625, 0.125, 0.1301], ["Ge", 0.875, 0.375, 0.1301], ["Ge", 0.625, 0.625, 0.1301], ["Ge", 0.875, 0.875, 0.1301], ["Ge", 0.9938, 0.0025, 0.0848], ["Ge", 0.247, 0.2503, 0.0882], ["Ge", 0.9858, 0.5107, 0.0851], ["Ge", 0.2461, 0.7555, 0.0899], ["Ge", 0.4937, 0.0024, 0.0855], ["Ge", 0.748, 0.2543, 0.0873], ["Ge", 0.498, 0.5022, 0.0887], ["Ge", 0.7396, 0.7619, 0.0818], ["Ge", 0.1057, 0.3653, 0.0487], ["Ge", 0.3661, 0.1278, 0.0424], ["Ge", 0.1219, 0.8696, 0.0441], ["Ge", 0.3653, 0.6263, 0.0499], ["Ge", 0.6251, 0.3848, 0.0449], ["Ge", 0.8304, 0.1005, 0.0421], ["Ge", 0.6051, 0.8888, 0.0348], ["Ge", 0.8675, 0.6421, 0.0346], ["Ge", 0.9949, 0.2096, 0.0157], ["Ge", 0.2196, 0.0154, 0.0012], ["Ge", 0.0439, 0.7302, 0.9932], ["Ge", 0.2289, 0.5002, 0.0141], ["Ge", 0.5172, 0.2379, 0.0055], ["Ge", 0.7132, 0.0109, 0.9796], ["Ge", 0.456, 0.746, 0.9951], ["Ge", 0.6958, 0.5486, 0.9982], ["O", 0.3967, 0.7987, 0.7941], ["N", 0.6468, 0.158, 0.4378], ["Si", 0.3912, 0.9174, 0.6328], ["N", 0.8791, 0.9979, 0.7153], ["Si", 0.9501, 0.6797, 0.6349], ["O", 0.9879, 0.6395, 0.8839], ["N", 0.3472, 0.384, 0.8886], ["Si", 0.6151, 0.2554, 0.8068], ["Si", 0.9458, 0.3725, 0.5035], ["Si", 0.3192, 0.5499, 0.6622], ["N", 0.0914, 0.0517, 0.5773], ["N", 0.0673, 0.7661, 0.8019], ["N", 0.0723, 0.9426, 0.4927], ["Si", 0.0398, 0.9878, 0.7125], ["O", 0.4896, 0.8102, 0.5153], ["N", 0.3049, 0.9785, 0.5288], ["Si", 0.8017, 0.1515, 0.5159], ["Si", 0.3374, 0.8215, 0.5471], ["N", 0.7155, 0.5059, 0.9445], ["Si", 0.4315, 0.9327, 0.7844], ["N", 0.493, 0.3178, 0.9574], ["Si", 0.0263, 0.2911, 0.9054], ["O", 0.535, 0.1831, 0.776], ["N", 0.631, 0.0596, 0.676], ["N", 0.9971, 0.5292, 0.6516], ["N", 0.0206, 0.6024, 0.7368], ["Si", 0.0108, 0.0452, 0.856], ["Si", 0.6055, 0.6038, 0.9262], ["O", 0.3697, 0.3706, 0.7716], ["Si", 0.7882, 0.1656, 0.605], ["Si", 0.9378, 0.5153, 0.8594], ["O", 0.3949, 0.2136, 0.7152], ["N", 0.3633, 0.5638, 0.8266], ["Si", 0.5616, 0.2161, 0.4768], ["Si", 0.7984, 0.9062, 0.7468], ["Si", 0.3689, 0.661, 0.7838], ["N", 0.6588, 0.2082, 0.5181], ["Si", 0.1894, 0.0866, 0.7889], ["N", 0.3995, 0.4643, 0.6964], ["N", 0.4653, 0.3298, 0.4605], ["Si", 0.5591, 0.8754, 0.5563], ["O", 0.6388, 0.7063, 0.8929], ["N", 0.1052, 0.0922, 0.744], ["N", 0.8466, 0.4686, 0.7294], ["Si", 0.5686, 0.9317, 0.698], ["O", 0.4318, 0.442, 0.5709], ["N", 0.0285, 0.3764, 0.8616], ["N", 0.503, 0.1784, 0.8878], ["Si", 0.2541, 0.6222, 0.9486], ["N", 0.4367, 0.848, 0.5865], ["N", 0.4866, 0.5752, 0.7668], ["N", 0.8637, 0.2509, 0.482], ["N", 0.0662, 0.0432, 0.6626], ["Si", 0.0406, 0.2848, 0.8186], ["N", 0.4413, 0.1987, 0.5509], ["N", 0.9921, 0.893, 0.8689], ["O", 0.0245, 0.4174, 0.4646], ["Si", 0.9174, 0.7187, 0.8051], ["Si", 0.2172, 0.8541, 0.9276], ["O", 0.7037, 0.9253, 0.8692], ["Si", 0.0237, 0.2011, 0.5729], ["N", 0.006, 0.3518, 0.7738], ["Si", 0.7133, 0.7219, 0.6844], ["Si", 0.2008, 0.596, 0.527], ["N", 0.1325, 0.0031, 0.8269], ["N", 0.4792, 0.5417, 0.9091], ["N", 0.6889, 0.8466, 0.7146], ["O", 0.706, 0.2778, 0.9172], ["Si", 0.1127, 0.7213, 0.7512], ["O", 0.5712, 0.01, 0.5462], ["N", 0.8597, 0.1379, 0.6466], ["N", 0.9317, 0.7561, 0.5225], ["N", 0.8545, 0.6794, 0.6772], ["N", 0.7595, 0.0029, 0.7875], ["Si", 0.809, 0.1491, 0.8012], ["O", 0.6156, 0.414, 0.733], ["Si", 0.3655, 0.1124, 0.5151], ["Si", 0.4133, 0.4246, 0.9368], ["Si", 0.1291, 0.122, 0.9377], ["N", 0.0468, 0.797, 0.6342], ["N", 0.7027, 0.7488, 0.4865], ["Si", 0.448, 0.2958, 0.8677], ["Si", 0.0971, 0.2534, 0.7439], ["N", 0.0554, 0.2941, 0.5335], ["O", 0.5303, 0.9567, 0.8199], ["Si", 0.7875, 0.396, 0.9171], ["O", 0.5646, 0.6306, 0.5541], ["Si", 0.4342, 0.118, 0.7493], ["N", 0.3235, 0.662, 0.5486], ["Si", 0.5798, 0.2181, 0.9292], ["Si", 0.7769, 0.1035, 0.6906], ["N", 0.4241, 0.6116, 0.6272], ["N", 0.319, 0.7622, 0.9547], ["N", 0.5814, 0.6549, 0.9759], ["Si", 0.1692, 0.7889, 0.6697], ["Si", 0.0696, 0.7965, 0.5095], ["Si", 0.1068, 0.9523, 0.6232], ["N", 0.871, 0.18, 0.5636], ["Si", 0.9244, 0.5623, 0.6989], ["Si", 0.2022, 0.3226, 0.5277], ["N", 0.3344, 0.0504, 0.7826], ["O", 0.1651, 0.8357, 0.5502], ["N", 0.0286, 0.1326, 0.8984], ["N", 0.4247, 0.0563, 0.6314], ["Si", 0.5788, 0.1474, 0.5561], ["N", 0.9296, 0.5662, 0.8099], ["O", 0.4648, 0.2776, 0.6285], ["N", 0.5149, 0.5944, 0.4722], ["Si", 0.1172, 0.86, 0.8404], ["Si", 0.5291, 0.5227, 0.72], ["O", 0.9182, 0.3405, 0.9349], ["Si", 0.9737, 0.776, 0.9031], ["N", 0.2446, 0.6658, 0.6815], ["N", 0.8072, 0.4661, 0.8737], ["N", 0.6022, 0.1308, 0.973], ["Si", 0.5736, 0.6847, 0.5044], ["N", 0.0888, 0.1095, 0.9885], ["Si", 0.7368, 0.7297, 0.5914], ["Si", 0.7481, 0.3529, 0.7363], ["Si", 0.1552, 0.9818, 0.5352], ["Si", 0.9347, 0.6119, 0.5452], ["Si", 0.746, 0.7907, 0.8795], ["Si", 0.662, 0.9948, 0.8284], ["N", 0.2464, 0.659, 0.7551], ["O", 0.2276, 0.4596, 0.5135], ["O", 0.8062, 0.0057, 0.5127], ["N", 0.1054, 0.8432, 0.716], ["N", 0.7494, 0.2852, 0.7857], ["N", 0.8657, 0.6578, 0.5916], ["Si", 0.0027, 0.1801, 0.6591], ["Si", 0.3405, 0.3472, 0.7239], ["O", 0.8141, 0.7474, 0.8388], ["O", 0.8616, 0.7877, 0.7651], ["N", 0.1382, 0.6042, 0.9831], ["N", 0.2282, 0.0019, 0.9425], ["Si", 0.5339, 0.1427, 0.6409], ["N", 0.0741, 0.7982, 0.9417], ["N", 0.8636, 0.8673, 0.4551], ["N", 0.1609, 0.6925, 0.4876], ["N", 0.7593, 0.2371, 0.7075], ["N", 0.0457, 0.2775, 0.6203], ["O", 0.2238, 0.4545, 0.6387], ["N", 0.4897, 0.98, 0.7385], ["N", 0.6603, 0.7416, 0.6335], ["N", 0.4666, 0.0962, 0.477], ["O", 0.0126, 0.2595, 0.6992], ["Si", 0.3558, 0.5362, 0.8764], ["N", 0.5257, 0.3607, 0.8287], ["Si", 0.8061, 0.8504, 0.5084], ["N", 0.7071, 0.8319, 0.5569], ["N", 0.592, 0.6287, 0.6914], ["O", 0.2567, 0.3031, 0.5739], ["Si", 0.4361, 0.5847, 0.575], ["O", 0.146, 0.2702, 0.9344], ["N", 0.4744, 0.8413, 0.6689], ["Si", 0.3992, 0.3065, 0.585], ["N", 0.6443, 0.1666, 0.6024], ["O", 0.2446, 0.5991, 0.8994], ["N", 0.1671, 0.2308, 0.7985], ["Si", 0.4448, 0.4619, 0.7988], ["O", 0.2167, 0.8321, 0.8772], ["N", 0.8837, 0.488, 0.5261], ["N", 0.9395, 0.1544, 0.8252], ["O", 0.0814, 0.5999, 0.556], ["Si", 0.5202, 0.705, 0.6522], ["Si", 0.9575, 0.4905, 0.7665], ["O", 0.6836, 0.1434, 0.8356], ["N", 0.2416, 0.8912, 0.6378], ["O", 0.8371, 0.788, 0.9181], ["N", 0.2607, 0.214, 0.4957], ["N", 0.3235, 0.4978, 0.9684], ["Si", 0.087, 0.4165, 0.6386], ["O", 0.2006, 0.3325, 0.7194]]}, "definitions": "The barrier for holes is the channel's valence edge less the insulator's, and that for electrons is the insulator's conduction edge less the channel's. By our own rule, the glass's valence edge passes over one filled level for every 20 anions, which in oxides usually puts it 0.2 to 0.7 eV under the highest, and with nitrogen can put it further. Its conduction edge passes over up to as many empty levels that are spread over fewer than ten atoms.", "notes_on_the_results": {"why_null": "Most of this design's stacks have no gap, so charge can cross their interfaces and pin the line-up. The mean barriers are left null, as are those of each stack with no gap."}, "run_times": ["r²SCAN and HSE06 on the channel's crystal in our DFT code (8 atoms): 44 s on 16 vCPUs (Intel Xeon).", "melt, quench and vibrations of the glass with PET-MAD, 6 runs (129 atoms): 2,822 to 3,154 s each on 4 vCPUs (AMD EPYC).", "r²SCAN relaxation of the glass in our DFT code, 5 runs (129 atoms): 83 to 142 s each on 16 vCPUs (AMD EPYC, Intel Xeon).", "levels of the glass in our DFT code, once with HSE06 and twice with dielectric-dependent PBE0, 5 runs (129 atoms): 141 to 441 s each on 16 vCPUs (AMD EPYC, Intel Xeon).", "r²SCAN relaxation of the glass in our DFT code, with no result: 363 s on 16 vCPUs (Intel Xeon).", "melt and quench of the insulator on the channel with PET-MAD, 10 runs (261 atoms): 1,323 to 1,493 s each on 16 vCPUs (AMD EPYC).", "r²SCAN relaxation of the stack in our DFT code, 10 runs (261 atoms): 230 to 842 s each on 16 vCPUs (AMD EPYC, Intel Xeon)."]}